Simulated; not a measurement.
{"formula": "MgIn2S4", "space_group": "I-42m", "property": "relaxed structure and formation energy", "method": {"name": "r²SCAN+rVV10", "program": "dft"}, "notes": ["A learned potential took the relaxation's first steps, and DFT finished it. No distortion of lower symmetry was looked for, except any that an order of spins or orbitals brings, so the crystal may be unstable against one.", "The hull is built from a list of measured and predicted phases of these elements, in the same method. Most of those were relaxed by a learned potential and then loosely by DFT, which in a few left the potential's cell as it was.", "The formation energy is relative to hcp Mg, fcc In and orthorhombic S₈.", "The gap in r²SCAN+rVV10 is typically 20 to 30% too narrow, by our tests."], "values": {"formation_energy_eV_per_atom": -0.995, "energy_above_hull_meV_per_atom": 60, "cohesive_energy_eV_per_atom": 3.77, "band_gap_eV": 2.19, "gap_is_direct": true, "least_direct_gap_eV": 2.19, "density_g_per_cm3": 3.65, "volume_Å3_per_atom": 24.85, "magnetic_order": "none", "dimensions_of_bonding": 3, "is_polar": false, "nearest_neighbours_Å": {"Mg–S": 2.44, "In–S": 2.47}, "neighbours": {"Mg": "4 S at 2.44 Å [MgS₄ tetrahedron, angles 107 to 114°]", "In": "4 S at 2.47 Å [InS₄ tetrahedron, angles 105 to 112°]", "S": "1 Mg at 2.44 Å and 2 In at 2.47 Å"}, "shortest_distances_of_other_pairs_Å": {"In–In": 3.92, "Mg–In": 3.96}, "lowest_mixture_of_other_formulas": [{"formula": "Mg9In26S48", "space_group": "Cm", "share_of_atoms": 0.912, "formation_energy_eV_per_atom": -0.983, "structure_is_from": "the Materials Project"}, {"formula": "MgS", "space_group": "Fm-3m", "share_of_atoms": 0.088, "formation_energy_eV_per_atom": -1.699, "structure_is_from": "the Materials Project"}], "energy_above_that_mixture_meV_per_atom": 50}, "measured": ["Measured on MgIn2S4 (spinel, Fd-3m): density 4.132 g/cm³ (X-ray density).", "Measured on MgIn2S4 (Fd-3m): volume 21.80 Å³/atom (diffraction)."], "structure": {"cell": {"a": 5.543, "c": 11.323}, "sites": [["Mg", "2a", 0, 0, 0], ["In", "4d", 0, 0.5, 0.25], ["S", "8i", 0.2378, 0.2378, 0.3831]], "relaxed_in": "r²SCAN+rVV10", "before_relaxation": {"source": "a calculated one from the Alexandria database", "space_group": "I-42m", "cell": {"a": 5.617, "c": 11.534}, "sites": [["Mg", "2a", 0, 0, 0], ["In", "4d", 0, 0.5, 0.25], ["S", "8i", 0.2408, 0.2408, 0.3816]]}}, "notes_on_the_results": {"notes": ["Through its 4 S, Mg shares corners with 8 In. Through its 4 S, In shares corners with 4 Mg and 4 In (In–S–In 105°).", "The crystal lies 60 meV per atom above another structure of this formula, one from the Materials Project in space group Fd-3m. That structure has a formation energy of −1.055 eV per atom and 22.2 Å³ per atom, and is listed with 14 atoms in its primitive cell. On its own mesh of k-points, that structure's gap is 2.2 eV in r²SCAN+rVV10. The Materials Project or the COD lists a sample in that space group.", "No moments survive from a start with parallel spins.", "The band gap is direct, at Γ."], "on_the_method": {"known_error": "On compounds with a large volume per atom in our tests, it missed measured formation enthalpies by 0.06 eV per atom and volumes by 1.7% on average. Its competing phases and elements may have used any of our builds. Put on one zero, their energies agreed within 0.13 meV per atom in nine of ten, but about one magnetic run in fifty ended in another state."}}, "run_times": {"relaxation_and_ground_state": ["The learned potential PET-MAD, first guess at the structure, which DFT may not use (7 atoms): 13 s on 4 vCPUs (AMD EPYC).", "r²SCAN+rVV10 single point, 2 runs (7 atoms): 9 s (245 k-points) and 11 s (75 k-points, spin-polarised) on 4 vCPUs (AMD EPYC).", "r²SCAN+rVV10 relaxation (7 atoms, 75 k-points, 6 steps): 11 s on 4 vCPUs (AMD EPYC).", "r²SCAN+rVV10 single point with band energies, 2 runs (7 atoms, 75 k-points): 6 s (bands at 3 k-points) and 12 s (bands at 38 k-points) on 4 vCPUs (AMD EPYC).", "Together these used 4.1 vCPU-minutes."]}}